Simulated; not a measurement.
{"material": "amorphous SiO₂/largely crystalline HfO₂ with an oxide layer of Ba, at 10.9×10¹⁴ cations/cm²", "family": "thinner and thicker dipole layers between amorphous silica and largely crystalline hafnia", "design": {"dopant": "Ba", "codopant": null, "share": 50, "cations": 12}, "added_cations_1e14_per_cm2": {"Ba": 10.88}, "method": "Learned potentials made this structure. NEP89 quenched the two films, and PET-MAD relaxed them, and then, with every mass set to 25 u, melted the middle of the stack at 5000 K, held it at 3200 K for 4.5 ps, cooled it to 1400 K in 9 ps and then to 100 K, and relaxed it. r²SCAN at 500 eV (PAW, Γ point, dipole correction) then relaxed it for up to 12 steps, towards 0.12 eV/Å. Atoms tagged 0 stayed where the potentials put them, and those tagged 2 moved as one body. The undoped stacks' and crystalline oxides' values were calculated beforehand in the DFT code, with the same PAW files. A threshold shift is the vacuum step of a blank, which is the same stack with a layer of HfO₂, less this stack's. The blank's layer has as many cations as this one. What HSE06 adds to the blank is taken from a blank with eight. No cell was tested for whether bonds still join the silica to the hafnia.", "check_against_measurements": "At this dose the method failed its check. With La, Al and Y, mean shifts from the blank were 0.37 V off, where predicting no shift gives 0.29, though the three came out in the measured order. From the stack with no layer, which wasn't the check's zero, they were 0.20 V off. The measured values were interpolated or scaled from other doses, and the other elements and quantities are unchecked at this one. No measured shift was compared for Ba.", "limits": "There is no silicon channel, gate metal or fixed charge, and the layer was put at the interface by hand. The potentials have no explicit long-range electrostatics. PET-MAD's energies favour large dipoles more than r²SCAN's do, so it probably exaggerates differences between layers. The slab's free faces can set its gap. The melt's height is fixed by an assumed volume for each oxide, which the added thickness mostly repeats.", "note": "This is one small glass. Its step scatters from glass to glass by 0.6 to 1.2 V, depending on the layer, so only the mean of many is a prediction. A state's shares are as the DFT code divides it among the atoms, and another division would give other shares.", "zero_of_the_shifts": "The blank only adds HfO₂ to HfO₂, which should shift nothing, yet its vacuum step lies 0.41 ± 0.05 V from that of the stack with no layer, for an unknown cause. So the zero of these shifts is unsure by about that much, and those from the blank were mostly more negative than the measured ones.", "threshold_shift_of_all_cells_V": {"mean": -1.905, "standard_error": 0.092, "cells": 128, "mean_from_the_stack_with_no_layer": -1.495}, "r2SCAN": {"vacuum_step_hafnia_less_silica_eV": 1.486, "slab_gap_eV": 2.667, "highest_filled_state_shares": {"O": 0.95, "Si": 0.0, "Hf": 0.04, "Ba": 0.01}, "lowest_empty_state_shares": {"O": 0.72, "Si": 0.25, "Hf": 0.0, "Ba": 0.03}, "threshold_shift_V": -3.433, "largest_force_left_eV_per_angstrom": 1.174, "dopants": {"Ba": {"effective_coordination_number": 5.61, "oxygen_bond_angstrom": 2.7, "share_of_its_oxygens_on_Si": 0.42, "share_of_its_oxygens_on_Hf": 0.58}}, "Si_O_Si_bridges": 42, "oxygens_on_one_Si": 11, "O_O_bonds": 0}, "structure_from_the_learned_potentials": {"cell_angstrom": [10.5, 10.5, 31.0], "elements": "O O O O O Si O Si O O O O Si O Si O Si O Si O O O O Si O Si Si Si O Si O O O Si O Si Si O Si Si O O Si O O Si O Si O O O O O O O Si Si O O O O Si O O O O O O Si O O Si O O O O Hf O Hf Hf Hf Hf O O O O O O O Hf O O O O O O Hf O Hf Hf O O O O O O Hf O O O O Hf O Hf O O O Hf O Hf O O O O Hf O O O O O Hf Hf Hf O O Hf Hf O O Hf O Hf Hf Hf O Ba O O Ba Ba Ba O Ba O O O O O Ba Ba O O Ba Ba Ba Ba Ba O", "tags": "111010001010100110011111111010010001111111010010001100111010000001000010112111222221212221211121221211112122112121212222221122122212111112112112111111111111111111111111", "positions_angstrom": [[4.364, 1.784, 10.227], [2.335, 7.882, 9.942], [4.319, 4.609, 9.699], [7.817, 4.798, 7.921], [4.184, 9.358, 14.855], [1.522, 1.25, 6.171], [5.402, 3.393, 7.664], [4.64, 0.647, 6.302], [6.728, 8.379, 11.638], [2.52, 8.545, 5.35], [3.221, 6.075, 11.554], [1.077, 5.396, 6.651], [4.411, 0.434, 9.351], [9.558, 6.74, 7.882], [8.636, 4.002, 6.765], [9.482, 0.908, 9.167], [2.388, 4.761, 12.366], [3.071, 0.876, 6.056], [10.462, 2.067, 8.524], [4.092, 8.542, 11.83], [9.009, 9.058, 10.51], [7.814, 6.84, 9.804], [3.477, 0.908, 12.638], [5.262, 9.13, 16.061], [9.366, 3.142, 11.879], [2.662, 7.77, 11.548], [5.352, 8.479, 10.804], [1.106, 8.886, 6.068], [8.817, 6.999, 12.365], [4.436, 5.568, 5.669], [0.708, 10.421, 5.608], [0.558, 2.899, 9.791], [4.964, 9.688, 5.668], [10.241, 6.297, 6.463], [1.336, 2.779, 5.565], [9.088, 1.611, 12.48], [4.724, 5.769, 10.768], [10.276, 0.627, 11.796], [4.101, 2.139, 11.888], [9.234, 0.136, 10.591], [0.897, 4.799, 11.68], [9.396, 4.859, 9.915], [2.011, 4.146, 6.197], [1.635, 7.978, 12.696], [1.316, 8.785, 7.694], [4.153, 4.334, 8.149], [3.119, 3.45, 11.847], [5.995, 3.208, 6.14], [0.04, 7.7, 5.685], [4.352, 5.691, 7.29], [2.345, 5.1, 13.885], [8.605, 1.431, 13.938], [7.597, 3.036, 6.034], [9.241, 5.176, 5.796], [2.965, 10.246, 9.214], [10.351, 3.925, 10.826], [8.194, 7.748, 11.149], [9.753, 3.099, 7.506], [5.046, 7.135, 9.945], [5.626, 4.54, 5.275], [3.855, 8.33, 7.589], [4.02, 8.399, 5.96], [4.667, 7.1, 5.224], [5.421, 1.825, 5.536], [1.115, 1.322, 7.716], [5.457, 9.864, 9.998], [2.792, 3.655, 7.55], [5.012, 0.698, 7.886], [2.661, 8.774, 8.612], [3.067, 4.83, 5.155], [5.568, 2.495, 12.417], [8.626, 5.834, 8.851], [8.03, 0.107, 19.821], [0.366, 1.855, 20.713], [2.176, 2.065, 25.843], [5.636, 7.526, 15.983], [0.556, 7.152, 21.802], [7.056, 2.88, 19.94], [7.426, 8.463, 25.416], [2.174, 5.877, 24.321], [0.426, 8.464, 25.419], [0.426, 3.213, 25.418], [7.426, 6.99, 24.028], [9.324, 6.023, 22.198], [0.425, 9.715, 23.834], [0.103, 6.818, 19.905], [0.426, 1.742, 24.029], [5.677, 7.318, 25.842], [0.426, 4.464, 23.836], [3.931, 1.493, 21.419], [9.174, 9.757, 25.79], [6.822, 8.219, 21.014], [2.088, 5.817, 22.176], [1.683, 10.242, 16.877], [9.175, 2.065, 25.842], [9.144, 0.61, 22.191], [3.926, 8.463, 25.42], [7.425, 1.74, 24.028], [4.479, 3.851, 18.274], [5.675, 5.876, 24.32], [9.334, 2.227, 18.196], [2.735, 7.69, 18.643], [2.45, 3.105, 22.094], [2.809, 4.656, 17.531], [2.175, 7.316, 25.845], [8.268, 7.51, 18.583], [5.675, 0.627, 24.318], [9.176, 7.316, 25.844], [0.898, 10.086, 19.479], [5.686, 0.343, 22.099], [3.924, 4.463, 23.837], [0.565, 3.633, 21.68], [7.425, 9.714, 23.833], [3.856, 4.523, 21.586], [3.924, 9.713, 23.835], [3.675, 0.107, 19.977], [2.173, 9.758, 25.793], [2.175, 0.628, 24.319], [0.426, 6.991, 24.029], [9.176, 0.628, 24.317], [5.675, 2.067, 25.843], [5.675, 4.508, 25.795], [6.008, 4.771, 17.41], [8.985, 3.376, 21.633], [7.425, 3.212, 25.419], [3.926, 1.741, 24.03], [0.908, 4.355, 19.87], [3.925, 6.989, 24.032], [7.423, 4.464, 23.835], [2.172, 4.508, 25.796], [2.745, 9.645, 18.45], [9.176, 5.877, 24.32], [7.054, 4.119, 21.604], [4.558, 9.356, 17.512], [1.742, 8.648, 21.637], [8.445, 7.118, 20.495], [7.509, 9.959, 21.652], [9.175, 4.506, 25.792], [2.261, 0.589, 22.253], [8.788, 1.944, 20.068], [5.676, 9.758, 25.792], [0.55, 10.322, 21.439], [1.704, 5.948, 18.785], [3.926, 3.212, 25.42], [3.808, 5.548, 19.856], [4.21, 8.29, 21.653], [7.365, 5.493, 20.204], [5.843, 5.295, 11.734], [10.333, 6.139, 14.241], [9.583, 9.457, 17.822], [8.794, 5.012, 17.766], [5.31, 3.084, 21.956], [1.972, 10.309, 14.247], [0.725, 6.283, 17.084], [5.539, 5.662, 22.216], [9.507, 8.68, 21.514], [8.527, 5.008, 15.291], [4.545, 2.246, 17.251], [6.812, 3.223, 10.399], [5.668, 7.11, 18.602], [7.977, 0.959, 11.326], [3.773, 2.913, 19.978], [6.069, 0.082, 13.394], [6.498, 5.658, 14.415], [6.955, 1.972, 16.775], [3.066, 6.662, 15.811], [1.495, 2.237, 18.31], [6.561, 10.094, 15.858]]}, "structure_after_r2SCAN": {"cell_angstrom": [10.5, 10.5, 31.0], "elements": "O O O O O Si O Si O O O O Si O Si O Si O Si O O O O Si O Si Si Si O Si O O O Si O Si Si O Si Si O O Si O O Si O Si O O O O O O O Si Si O O O O Si O O O O O O Si O O Si O O O O Hf O Hf Hf Hf Hf O O O O O O O Hf O O O O O O Hf O Hf Hf O O O O O O Hf O O O O Hf O Hf O O O Hf O Hf O O O O Hf O O O O O Hf Hf Hf O O Hf Hf O O Hf O Hf Hf Hf O Ba O O Ba Ba Ba O Ba O O O O O Ba Ba O O Ba Ba Ba Ba Ba O", "tags": "111010001010100110011111111010010001111111010010001100111010000001000010112111222221212221211121221211112122112121212222221122122212111112112112111111111111111111111111", "positions_angstrom": [[4.473, 1.751, 10.256], [2.386, 7.872, 9.946], [4.322, 4.637, 9.686], [7.817, 4.798, 7.921], [4.193, 9.228, 14.639], [1.522, 1.25, 6.171], [5.402, 3.393, 7.664], [4.64, 0.647, 6.302], [6.819, 8.394, 11.653], [2.52, 8.545, 5.35], [3.324, 6.095, 11.625], [1.077, 5.396, 6.651], [4.456, 0.408, 9.37], [9.558, 6.74, 7.882], [8.636, 4.002, 6.765], [9.382, 0.978, 9.101], [2.401, 4.743, 12.3], [3.071, 0.876, 6.056], [10.462, 2.067, 8.524], [4.155, 8.576, 11.805], [8.989, 9.088, 10.359], [7.823, 6.844, 9.787], [3.469, 0.898, 12.62], [5.02, 8.551, 15.853], [9.582, 3.124, 11.896], [2.729, 7.798, 11.574], [5.436, 8.479, 10.829], [1.106, 8.886, 6.068], [9.075, 7.051, 12.21], [4.436, 5.568, 5.669], [0.708, 10.421, 5.608], [0.618, 2.897, 9.737], [4.964, 9.688, 5.668], [10.241, 6.297, 6.463], [1.336, 2.779, 5.565], [9.438, 1.532, 12.45], [4.781, 5.767, 10.777], [10.5, 0.604, 11.516], [4.142, 2.105, 11.905], [9.268, 0.139, 10.516], [1.021, 4.89, 11.428], [9.375, 4.81, 9.889], [2.011, 4.146, 6.197], [1.724, 7.963, 12.74], [1.316, 8.785, 7.694], [4.153, 4.334, 8.149], [3.196, 3.458, 11.774], [5.995, 3.208, 6.14], [0.04, 7.7, 5.685], [4.352, 5.691, 7.29], [2.176, 4.853, 13.84], [9.336, 1.226, 13.978], [7.597, 3.036, 6.034], [9.241, 5.176, 5.796], [2.996, 10.245, 9.204], [10.431, 3.945, 10.756], [8.269, 7.776, 11.104], [9.753, 3.099, 7.506], [5.125, 7.13, 9.967], [5.626, 4.54, 5.275], [3.855, 8.33, 7.589], [4.02, 8.399, 5.96], [4.667, 7.1, 5.224], [5.421, 1.825, 5.536], [1.115, 1.322, 7.716], [5.523, 9.822, 9.944], [2.792, 3.655, 7.55], [5.012, 0.698, 7.886], [2.661, 8.774, 8.612], [3.067, 4.83, 5.155], [5.584, 2.47, 12.519], [8.626, 5.834, 8.851], [7.429, -0.56, 19.51], [-0.108, 1.273, 20.419], [1.67, 1.432, 25.496], [5.053, 6.933, 15.672], [0.011, 6.566, 21.478], [6.558, 2.129, 19.776], [6.92, 7.829, 25.069], [1.668, 5.243, 23.973], [-0.081, 7.83, 25.071], [-0.08, 2.579, 25.071], [6.92, 6.356, 23.681], [8.836, 5.353, 21.834], [-0.081, 9.081, 23.486], [-0.47, 6.301, 19.566], [-0.08, 1.108, 23.681], [5.171, 6.684, 25.495], [-0.08, 3.831, 23.488], [3.448, 0.923, 21.143], [8.667, 9.123, 25.442], [6.283, 7.542, 20.635], [1.553, 5.193, 21.805], [1.284, 9.38, 16.501], [8.668, 1.432, 25.494], [8.642, -0.03, 21.821], [3.42, 7.829, 25.072], [6.918, 1.106, 23.68], [3.566, 3.281, 17.774], [5.169, 5.243, 23.973], [8.748, 1.567, 17.994], [2.226, 7.153, 18.407], [1.97, 2.507, 21.636], [2.036, 4.289, 17.018], [1.669, 6.682, 25.497], [7.639, 6.748, 18.212], [5.168, -0.006, 23.97], [8.669, 6.682, 25.496], [0.412, 9.553, 19.124], [5.185, -0.298, 21.76], [3.417, 3.829, 23.49], [0.056, 3.106, 21.308], [6.919, 9.08, 23.485], [3.363, 3.927, 21.194], [3.417, 9.079, 23.488], [3.318, -0.453, 19.636], [1.667, 9.124, 25.445], [1.669, -0.006, 23.971], [-0.08, 6.357, 23.682], [8.669, -0.006, 23.97], [5.169, 1.433, 25.496], [5.169, 3.875, 25.447], [5.256, 3.95, 17.074], [8.51, 2.749, 21.346], [6.919, 2.578, 25.071], [3.42, 1.107, 23.682], [0.326, 3.811, 19.458], [3.419, 6.355, 23.685], [6.917, 3.83, 23.488], [1.666, 3.874, 25.448], [2.226, 9.085, 18.205], [8.67, 5.243, 23.972], [6.558, 3.462, 21.331], [4.15, 8.786, 17.251], [1.219, 8.043, 21.235], [7.911, 6.426, 20.112], [7.017, 9.23, 21.341], [8.669, 3.872, 25.444], [1.778, -0.036, 21.9], [8.311, 1.24, 19.869], [5.17, 9.124, 25.444], [0.069, 9.736, 21.12], [1.04, 5.478, 18.35], [3.419, 2.578, 25.072], [3.163, 4.853, 19.398], [3.692, 7.684, 21.35], [6.851, 4.777, 19.872], [5.923, 5.233, 11.686], [9.712, 5.433, 14.192], [9.072, 8.6, 17.397], [7.926, 4.035, 17.467], [4.787, 2.472, 21.692], [1.953, 10.394, 14.287], [0.021, 6.098, 16.752], [5.012, 5.056, 21.842], [8.936, 8.031, 21.211], [7.787, 4.42, 14.998], [3.236, 1.642, 16.763], [6.883, 3.165, 10.515], [5.055, 6.371, 18.301], [8.136, 0.946, 11.467], [3.48, 2.267, 19.567], [6.203, 0.069, 13.696], [5.502, 4.576, 14.501], [5.45, 0.51, 17.955], [2.315, 6.871, 15.462], [0.742, 1.634, 17.964], [6.455, 9.331, 15.972]]}, "run_times": ["melt and quench of 2 cells with the learned potential PET-MAD, 64 runs (168 atoms): 2,013 to 5,289 s each on 4 vCPUs (AMD EPYC, Intel Xeon).", "r²SCAN relaxation, 127 runs (168 atoms): 137 to 1,746 s each on 16 vCPUs (AMD EPYC, Intel Xeon).", "HSE06 single point, 4 runs (168 atoms): 495 to 1,125 s each on 16 vCPUs (AMD EPYC, Intel Xeon).", "r²SCAN relaxation (168 atoms): 643 s on 16 vCPUs (AMD EPYC)."]}